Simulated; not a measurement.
{"formula": "SrRh2O4", "space_group": "Pmmn", "property": "elastic stiffness", "method": {"name": "r²SCAN, from the stresses under strains of about 1% with the atoms relaxed, at 0 K", "program": "dft", "known_error": "In our tests of r²SCAN on semiconductors and insulators without moments, the bulk modulus was typically 6% from the measured one (167 crystals), and the shear modulus 4%, mostly too high (57)."}, "notes": ["The constants are the independent ones, in Voigt's notation, with x along a and y in the plane of a and b.", "The first three moduli are a polycrystal's, as Hill's means of Reuss's and Voigt's bounds, and they give the sound speeds and the Debye temperature. The hydrostatic bulk modulus is a single crystal's, in the limit of zero pressure. The minimum conductivity is Cahill's estimate of what vibrations alone would carry in the same solid fully disordered, at high temperature, and isn't the crystal's.", "An elastically stable crystal can still have unstable vibrations.", "The remaining notes are on the crystal's structure and ground state.", "In our tests on compounds of Rh, Ir, Pd, Pt or Au with oxygen or a halogen, the gap in r²SCAN was typically 30 to 50% narrower than HSE06's, which may itself be too wide."], "caution": "The crystal's structure or ground state is in some doubt; see the notes after the results.", "values": {"bulk_modulus_GPa": 136, "shear_modulus_GPa": 51.9, "young_modulus_GPa": 138, "poisson_ratio": 0.33, "elastically_stable": true, "elastic_constants_GPa": {"C11": 240, "C12": 76.3, "C13": 108, "C22": 210, "C23": 82.2, "C33": 248, "C44": 43.0, "C55": 72.2, "C66": 24.3}, "density_g_per_cm3": 6.33, "hydrostatic_bulk_modulus_GPa": 135, "bulk_modulus_bounds_GPa": [135, 137], "shear_modulus_bounds_GPa": [47.0, 56.7], "universal_anisotropy_index": 1.0, "bulk_over_shear_modulus": 2.62, "young_moduli_along_x_y_z_GPa": [184, 175, 187], "linear_compressibilities_along_x_y_z_per_TPa": [2.26, 3.15, 2.01], "longitudinal_sound_speed_km_per_s": 5.69, "transverse_sound_speed_km_per_s": 2.86, "mean_sound_speed_km_per_s": 3.21, "debye_temperature_K": 402, "minimum_lattice_thermal_conductivity_W_per_m_K": 1.1}, "structure": {"origin_choice": 2, "cell": {"a": 6.176, "b": 11.326, "c": 5.357}, "sites": [["Sr", "2a", 0.25, 0.25, 0.1433], ["Sr", "2b", 0.25, 0.75, 0.463], ["Rh", "4c", 0, 0, 0], ["Rh", "4e", 0.25, 0.0055, 0.502], ["O", "4e", 0.25, 0.0923, 0.8355], ["O", "4e", 0.25, 0.5861, 0.1706], ["O", "8g", 0.0039, 0.5939, 0.6658]], "relaxed_in": "r²SCAN", "starting_structure": "a calculated one from the Materials Project"}, "ground_state": {"method": "r²SCAN", "program": "dft", "energy_above_hull_meV_per_atom": 5, "magnetic_order": "none"}, "notes_on_the_results": {"notes": ["The remaining notes are on the crystal's structure and ground state.", "The crystal lies 5 meV per atom above another structure of this formula, one built by analogy with a form of CaRh₂O₄, in space group Pnma."]}, "run_times": {"this_property": ["r²SCAN relaxation in a fixed cell for the elastic constants, 7 runs (28 atoms, 48 k-points): from 13 s (2 steps) to 29 s (5 steps) on 16 vCPUs, summing to 2.3 min."]}}